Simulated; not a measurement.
{"formula": "Na3YF8", "space_group": "Immm", "property": "band gap", "method": {"name": "HSE06, without phonons or spin–orbit coupling", "program": "dft", "known_error": "In our tests HSE06 left no gap in two magnets that are measured to have one of about 1 eV or more."}, "notes": ["The calculation keeps the crystal's symmetry, so it could miss a gap that needs orbitals or charges to order, or atoms to pair.", "The remaining notes are on the crystal's structure and ground state.", "r²SCAN can give a metal moments that are too large, or that the real one lacks, and can choose the wrong order."], "caution": "The crystal's structure or ground state is in some doubt; see the notes after the results.", "structure": {"cell": {"a": 4.815, "b": 5.696, "c": 11.339}, "sites": [["Na", "2a", 0, 0, 0], ["Na", "4j", 0.5, 0, 0.2444], ["Y", "2c", 0.5, 0.5, 0], ["F", "16o", 0.2473, 0.2387, 0.38]], "relaxed_in": "r²SCAN", "starting_structure": "a calculated one from the Alexandria database"}, "values": {"band_gap_eV": 0.0, "sizes_of_the_largest_moments_within_atomic_spheres_μB": {"F": 0.27}}, "ground_state": {"method": "r²SCAN", "program": "dft", "energy_above_hull_meV_per_atom": 77, "band_gap_eV": 0.0, "magnetic_order": "antiferromagnetic", "kind_of_order_is_decided_in_this_method": false}, "notes_on_the_results": {"notes": ["The remaining notes are on the crystal's structure and ground state.", "The crystal's relaxation began in space group I4/mmm with 12 atoms in the primitive cell, and didn't keep that symmetry.", "The magnetic order is undecided, since the lowest states are too close to rank with confidence.", "The crystal's carriers and moments are those of holes in its anions' p bands. A functional without exact exchange spreads such holes too far, and so can a hybrid on the same symmetric structure. A real crystal would probably trap them, on single anions or in bonds between two, and not be a magnetic metal."]}, "run_times": {"this_property": ["HSE06 single point with band energies (12 atoms, 135 k-points, bands at 8 k-points, spin-polarised): 98 s on 16 vCPUs (Intel Xeon)."]}}